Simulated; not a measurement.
{"formula": "Cs3SbSe4", "space_group": "Pnma", "property": "electric field gradients and quadrupole couplings", "method": {"name": "r²SCAN+rVV10", "program": "dft", "known_error": "In our tests on 74 crystals, 83 quadrupole couplings of various elements lay typically 10% from the measured ones, and within 25% four times in five, though small ones can be far off."}, "notes": ["The gradients are for atoms at rest. Vzz is the tensor's principal value of largest size. A coupling is the size of eQVzz/h, for the isotope's tabulated quadrupole moment Q (Stone, IAEA, INDC(NDS)-0833, 2021). A site's number counts its element's sites in the structure's order.", "Spin–orbit coupling is left out, which can move the gradients at and beside Sb. In our tests it moved some heavy elements' by next to nothing, and Bi's in Bi₂Se₃ by over half.", "The remaining notes are on the crystal's structure and ground state.", "The gap in r²SCAN+rVV10 is typically 20 to 30% too narrow, by our tests."], "caution": "Some of these results are doubtful; see the notes after them.", "values": {"sites": {"Cs1": {"Vzz_1e21_V_per_m2": -4.87, "asymmetry": 0.96, "isotope": "133Cs", "quadrupole_coupling_size_MHz": 0.404, "highest_NQR_line_MHz": 0.078}, "Cs2": {"Vzz_1e21_V_per_m2": 6.04, "asymmetry": 0.38, "isotope": "133Cs", "quadrupole_coupling_size_MHz": 0.501, "highest_NQR_line_MHz": 0.106}, "Sb": {"Vzz_1e21_V_per_m2": 2.57, "asymmetry": 0.98, "isotope": "121Sb", "quadrupole_coupling_size_MHz": 33.7, "highest_NQR_line_MHz": 8.95}, "Se1": {"Vzz_1e21_V_per_m2": 43.7, "asymmetry": 0.0}, "Se2": {"Vzz_1e21_V_per_m2": 45.4, "asymmetry": 0.0}, "Se3": {"Vzz_1e21_V_per_m2": 46.1, "asymmetry": 0.05}}}, "structure": {"cell": {"a": 10.166, "b": 11.937, "c": 10.385}, "sites": [["Cs", "4c", 0.1475, 0.25, 0.0932], ["Cs", "8d", 0.0482, 0.5408, 0.303], ["Sb", "4c", 0.2266, 0.25, 0.5245], ["Se", "4c", 0.0041, 0.25, 0.4223], ["Se", "4c", 0.1979, 0.25, 0.7617], ["Se", "8d", 0.1541, 0.5769, 0.9628]], "relaxed_in": "r²SCAN+rVV10", "starting_structure": "a calculated one from the Materials Project"}, "ground_state": {"method": "r²SCAN+rVV10", "program": "dft", "energy_above_hull_meV_per_atom": 0, "magnetic_order": "none"}, "notes_on_the_results": {"notes": ["By Löwdin's projections, Sb's p orbital along the axis of Vzz holds 0.86 electrons, and the two across it 0.87 each on average. These counts move charge from anions to cations, so they compare only between sites with like neighbours, and to about 0.03 electron. In our tests an imbalance of under 0.2 electron followed the gradient poorly.", "Where the asymmetry is near 1, Vzz's sign and axis say little.", "The remaining notes are on the crystal's structure and ground state.", "Learned potentials relaxed some other structures of this formula and put them higher, and DFT didn't calculate them, so one may still be lower."]}, "run_times": {"this_property": ["r²SCAN+rVV10 single point with electric field gradients (32 atoms, 36 k-points): 29 s on 16 vCPUs (AMD EPYC).", "r²SCAN+rVV10 single point (32 atoms, 36 k-points): 62 s on 16 vCPUs (AMD EPYC).", "Together these used 24 vCPU-minutes."]}}